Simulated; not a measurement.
{"formula": "ScInS3", "space_group": "P2_1/m", "property": "lattice thermal conductivity", "of": {"temperature_K": 600}, "method": {"name": "the phonons' Boltzmann equation with three-phonon, four-phonon and isotope scattering, and wave-like tunnelling between branches, on forces from r²SCAN+rVV10", "program": "The DFT code, phono3py 4.13 and FourPhonon 1.3, with our own scripts for the force constants", "known_error": "In our tests near 300 K, some in PBEsol, crystals that were too anharmonic for this method or had imaginary modes came out at 0.3 to 4 times the measured value."}, "notes": ["The crystal is taken as perfectly ordered, and any mixing of its elements on one kind of site, as in a solid solution, would usually lower the conductivity, and greatly if their masses differ widely.", "An element's sites are numbered in the order in which the structure lists them.", "Wavevectors q are in the reciprocal axes of the conventional cell.", "The remaining notes are on the crystal's structure and ground state.", "The gap in r²SCAN+rVV10 is typically 20 to 30% too narrow, by our tests."], "caution": "Some of these results are doubtful; see the notes after them.", "structure": {"cell": {"a": 6.499, "b": 3.853, "c": 9.941, "beta": 99.94}, "sites": [["Sc", "2e", 0.0118, 0.25, 0.1623], ["In", "2e", 0.5109, 0.25, 0.702], ["S", "2e", 0.1509, 0.25, 0.7251], ["S", "2e", 0.3126, 0.25, 0.3809], ["S", "2e", 0.7738, 0.25, 0.9316]], "relaxed_in": "r²SCAN+rVV10", "starting_structure": "a calculated one from the Alexandria database"}, "values": {"conductivity_W_per_m_K": null}, "ground_state": {"method": "r²SCAN+rVV10", "program": "dft", "energy_above_hull_meV_per_atom": 77, "magnetic_order": "none"}, "notes_on_the_results": {"notes": ["The conductivity isn't settled, since at 600 K the calculated widths of its phonons are on average 10.2% of their frequencies, and we trust this perturbation theory only up to 8%. Without four-phonon scattering, whose calculated rates are unsure once they are so high, the mean width would be 6.2%. The fitted force constants give no imaginary phonon.", "Much of the heat would pass by tunnelling between modes, which this method overestimates in a crystal of weakly bound layers, chains or molecules. The solution itself came to 0.88 W/(m K), as a mean over directions. That and the figures below may be far off, and count as no values. In our tests, crystals that were too anharmonic mostly came out at 0.4 to 0.9 times their measured conductivities, but CuI at 4 times. The force constants were fitted to the forces in 142 randomly displaced supercells, with Born charges found by perturbation theory with r²SCAN.", "By direction, the solution came to 0.67 W/(m K) along a, 1.43 along b and 0.50 along c, and its principal values are 0.47, 0.74 and 1.43. The lowest lies 19° from c. The lowest isn't settled, since much of it is tunnelling between modes, which this method overestimates across weakly bound layers or chains.", "The heat capacity is 1.65 MJ/(m³ K). In displacements as large as classical thermal motion's, the cubic forces are 27% of the harmonic ones. The strongest bonds set that figure, which says little of a loosely held atom. Over all the modes, most of which carry little heat, the phonons' widths are on average 10.2% of their frequencies, and would be 6.2% without four-phonon scattering. Four-phonon collisions make 39% of the scattering of those that carry the heat.", "Half of the heat is carried by phonons below 57 cm⁻¹, and nine tenths below 238, in a spectrum that reaches 414. Half is carried by free paths of over 3.7 nm, in modes that hold 2.2% of the heat capacity. Half is carried by phonons that are faster than 1.9 km/s, and half by those that live longer than 1.9 ps. These medians follow whichever modes still carry the heat, so more scattering can raise them.", "By frequency, in steps of 50 cm⁻¹ from zero, the shares of the heat are 44, 30, 10, 3, 4 and 4%, with 5% above 300. By branch, counted from the lowest at each wavevector, the first 6 carry 12, 18, 14, 16, 6 and 5%, and the other 24 together 29%.", "These are the 8 modes with the largest shares of the heat on this mesh of 945 wavevectors, each with its number of equivalent wavevectors, its frequency, speed and lifetime, and their joint share: branch 1 at q = (0, 1/15, 0), ×2, 10 cm⁻¹, 1.9 km/s, 55 ps, 2.4%; branch 4 at q = (0, 1/15, 1/7), ×4, 34 cm⁻¹, 4.1 km/s, 6.2 ps, 2.0%; branch 2 at q = (0, 0, 1/7), ×2, 10 cm⁻¹, 2.4 km/s, 34 ps, 1.8%; branch 4 at q = (1/9, 1/15, 0), ×4, 38 cm⁻¹, 4.2 km/s, 5.0 ps, 1.7%; branch 2 at q = (0, 1/15, 0), ×2, 16 cm⁻¹, 2.7 km/s, 20 ps, 1.7%; branch 2 at q = (1/9, 0, 0), ×2, 14 cm⁻¹, 2.6 km/s, 18 ps, 1.3%; branch 2 at q = (0, 1/15, 1/7), ×4, 18 cm⁻¹, 2.2 km/s, 13 ps, 1.2%; branch 2 at q = (1/9, 0, 1/7), ×2, 22 cm⁻¹, 2.5 km/s, 22 ps, 1.1%. The modes nearest Γ also stand for the longer waves that the mesh misses, so their shares, and those of the lowest frequencies, depend on the mesh. The four-phonon rates are sampled at random, so the lifetime and share of a mode that is scattered mostly that way can be far off.", "It would be 76% higher without four-phonon scattering, the same with one isotope of each element, and 1% lower by relaxation times, which treat every collision as resisting the flow. Tunnelling between modes gives 31% of it, or 0.27 W/(m K), which is left out of the shares of the heat above. Our own correction for the longest sound waves, which phono3py's mesh samples poorly, gives 6% of the conductivity. In grains of 100 nm, whose walls scatter every phonon, it is 0.82 W/(m K), or 93% as much. That includes 0.27 W/(m K) of tunnelling, which was calculated again with the walls' scattering added to the modes' widths. Of the heat in those grains, tunnelling aside, half is carried below 61 cm⁻¹ and nine tenths below 248, and the lowest three branches carry 40%. Tunnelling isn't calculated again for the mean values without four-phonon scattering and with one isotope of each element, but is held at 0.27 W/(m K).", "By the fitted force constants, the lowest optical mode at Γ is 28 cm⁻¹, with 59% of its kinetic energy on In and 35% on S (15% on S2 and 14% on S1); and the lowest mode of the waves that double the cell, at q = (0, 0, 1/2), is 27 cm⁻¹, with 57% of its kinetic energy on In and 34% on S (15% on S2 and 12% on S1). Under 40 cm⁻¹ the fit can be off by tens of cm⁻¹, and can hide a weak instability. A mode can be low because its atoms are heavy, so these shares needn't show which atom is held most loosely.", "At 600 K its phonons are strongly damped. Heat then also shifts their frequencies, which is left out, and can change the value by a third or more.", "A separate calculation of its harmonic spectrum, by frozen waves, found no imaginary mode at its own wavevectors.", "The remaining notes are on the crystal's structure and ground state.", "Another structure of this formula, one from Alexandria in space group Cmc2_1, lies 24 meV per atom below the crystal."]}, "run_times": {"this_property": ["Drawing of randomly displaced supercells: 1 s on 4 vCPUs (AMD EPYC).", "r²SCAN+rVV10 single point, 146 runs: from 7 s (30 atoms, 12 k-points) to 30 s (50 atoms, 24 k-points) on 16 vCPUs (AMD EPYC), summing to 31 min.", "r²SCAN DFPT permittivity and Born charges with their ground state (10 atoms, 60 k-points, further k-points of its own for the field's response): 26 s on 16 vCPUs (AMD EPYC).", "phono3py and FourPhonon, phonon Boltzmann transport with three-phonon scattering and randomly sampled four-phonon processes, after a fit of force constants to given forces (10 atoms, 945 three-phonon q-points): 6.2 min on 16 vCPUs (AMD EPYC).", "Together these used 10 vCPU-hours."]}}